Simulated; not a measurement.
{"formula": "NbPt6In", "space_group": "P4/mmm", "property": "Bader charges", "method": {"name": "r²SCAN, with Bader's analysis of the density", "program": "our DFT code", "known_error": "In our tests on over 100 crystals, our DFT code's and VASP's mean charges of an element differed by 0.01 e in the median, and by about 0.3 e at most, in perchlorates, where our DFT code's match a calculation with all the electrons."}, "notes": ["A Bader charge is not an oxidation state: in a salt it's usually smaller, and in an alloy it also counts how the atoms share the space.", "Our own script averages the atoms' charges, and gives any maximum of the density on a bond between two like atoms of a non-metal or metalloid to those atoms.", "Electrons between the atoms, as in an electride, count as an atom's unless the density has a maximum there.", "The values leave out spin–orbit coupling."], "values": {"mean_charges_e": {"Nb": 1.77, "Pt": -0.48, "In": 1.09}, "mean_basin_volumes_Å3": {"Nb": 11.4, "Pt": 17.1, "In": 13.3}}, "structure": {"cell": {"a": 3.996, "c": 7.98}, "sites": [["Nb", "1a", 0, 0, 0], ["Pt", "1c", 0.5, 0.5, 0], ["Pt", "1d", 0.5, 0.5, 0.5], ["Pt", "4i", 0, 0.5, 0.239], ["In", "1b", 0, 0, 0.5]], "relaxed_in": "r²SCAN", "starting_structure": "a calculated one from the Alexandria database"}, "ground_state": {"method": "r²SCAN", "program": "our DFT code", "energy_above_hull_meV_per_atom": 0, "magnetic_order": "none"}, "run_times": {"this_property": ["Our DFT code, r²SCAN single point with Bader charges (8 atoms, 648 k-points): 22 s on 4 vCPUs (AMD EPYC)."]}}